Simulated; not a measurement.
{"formula": "HfRuSb", "space_group": "F-43m", "property": "surface energy and work function", "of": {"face": "(1 1 1)", "terminations": ["Sb, with Ru at 0.91 Å beneath it as cut", "Hf, with Ru at 0.91 Å beneath it as cut"]}, "method": {"name": "r²SCAN on a slab", "program": "dft", "known_error": "In our r²SCAN tests, work functions were 0.2 eV too low on average and up to 0.7 (37 faces of 16 crystals), and five elements' mean surface energies within 21% of measurement; compounds' are untested."}, "notes": ["The surface stress is rough: in our test on one face of a metal, it went from 0.8 to 1.9 N/m with the mesh and the thickness.", "The cut breaks 17.5 Hf–Sb (3.14 Å), 5.8 Hf–Ru (2.72 Å) and 5.8 Ru–Sb (2.72 Å) bonds per nm², for the two new faces together.", "The slab's two sides differ, so its energy and stress are their means, and any pair of numbers is in the order of the terminations.", "The slab is bare and stoichiometric. A learned potential (PET-OMat) chose its cut and starting positions, from which r²SCAN relaxed it, with its middle held. A reconstruction may have been missed, and no other thickness was tried.", "The values leave out spin–orbit coupling."], "structure": {"cell": {"a": 6.283}, "sites": [["Hf", "4a", 0, 0, 0], ["Ru", "4c", 0.25, 0.25, 0.25], ["Sb", "4b", 0.5, 0.5, 0.5]], "relaxed_in": "r²SCAN", "starting_structure": "a calculated one from the Materials Project", "slab": {"atoms": 12, "thickness_A": 14.5, "surface_cell": {"a": 4.44, "b": 4.44, "gamma": 120.0}}}, "values": {"mean_surface_energy_J_per_m2": 1.49, "work_function_eV": [4.97, 3.21], "mean_tensile_surface_stress_averaged_over_directions_N_per_m": 0.7, "outer_atoms_move_out_from_slab_middle_A": [{"Sb": -0.18}, {"Hf": -0.16}]}, "ground_state": {"method": "r²SCAN", "program": "dft", "energy_above_hull_meV_per_atom": 58, "magnetic_order": "none"}, "run_times": {"this_property": ["The learned potential PET-OMat, first guess at the structure, which DFT may not use (3 atoms): 15 s on 4 vCPUs (AMD EPYC).", "The learned potential PET-OMat, screening and relaxations of candidate slabs, 3 runs (at most 112 atoms): from 23 s (1 face) to 64 s (7 faces) on 16 vCPUs (Intel Xeon), summing to 1.9 min.", "r²SCAN relaxation in a fixed cell, 4 runs (cell with vacuum): from 16 s (12 atoms, 81 k-points, 5 steps) to 83 s (21 atoms, 54 k-points, 5 steps) on 16 vCPUs (AMD EPYC), summing to 3.2 min.", "r²SCAN single point, 5 runs: from 63 s (12 atoms, 169 k-points, cell with vacuum) to 2.2 min (3 atoms, 3,510 k-points) on 4 vCPUs (AMD EPYC), summing to 7.5 min.", "r²SCAN single point, 3 runs (cell with vacuum): from 27 s (15 atoms, 169 k-points) to 74 s (21 atoms, 117 k-points) on 16 vCPUs (AMD EPYC), summing to 2.5 min.", "Together these used 2.5 vCPU-hours.", "These runs were for 4 cuts of its faces together."]}}